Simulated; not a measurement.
{"formula": "KNd2NbO6", "space_group": "C2/m", "property": "electronic permittivity and Born charges", "method": {"name": "HSE06 perturbation theory, with the ions held, on the structure from r²SCAN", "program": "our DFT code", "known_error": "In our tests of HSE06 on 19 crystals without moments, the electronic permittivity was typically 2% from the measured one, and at worst 35% too low, but no tested crystal had 4f in the core."}, "notes": ["The indices and the reflectance, at normal incidence, hold well below the gap and above the vibrations, and the polarisability is by Clausius and Mossotti's relation. A single permittivity is a mean over directions, and the single index and the reflectance follow from the mean electronic permittivity. The principal indices are listed lowest first, and the birefringence is their spread.", "Tensors have x along a and y in the plane of a and b, and a Born tensor is that of the atom at its site's listed position, with a row for each direction of the field. An element's sites are numbered in the structure's order.", "The structure's stability wasn't tested in HSE06.", "The remaining notes are on the crystal's structure and ground state.", "Nd is calculated as trivalent, with its 4f electrons held in the core, so their moment and levels are left out. Its PAW file is pslibrary's, regenerated with an added f projector that was set by agreement with VASP.", "The gap in r²SCAN is usually too narrow, but the 4f levels that are left out, above all Pr's and Tb's, can really lie inside a wide gap, and make the real one narrower still."], "values": {"electronic_permittivity": 3.67, "refractive_index": 1.92, "principal_refractive_indices": [1.898, 1.92, 1.93], "birefringence": 0.033, "reflectance_below_the_gap": 0.099, "electronic_polarisability_Å3_per_formula_unit": 17.0, "electronic_permittivity_tensor": [[3.69, 0, 0], [0, 3.73, 0], [0, 0, 3.6]], "born_charges_e": [{"site": "K", "mean": 1.26, "tensor": [[1.24, 0, 0.13], [0, 1.33, 0], [-0.01, 0, 1.23]]}, {"site": "Nd1", "mean": 3.91, "tensor": [[3.66, 0, -0.33], [0, 4.4, 0], [-0.22, 0, 3.68]]}, {"site": "Nd2", "mean": 4.03, "tensor": [[4.48, 0, -0.35], [0, 3.52, 0], [0.36, 0, 4.1]]}, {"site": "Nb", "mean": 4.8, "tensor": [[4.92, 0, 0.73], [0, 5.22, 0], [0.1, 0, 4.27]]}, {"site": "O1", "mean": -2.54, "tensor": [[-2.53, 0, 0.18], [0, -2.77, 0], [-0.09, 0, -2.33]]}, {"site": "O2", "mean": -2.1, "tensor": [[-1.42, 0, 0.52], [0, -1.0, 0], [0.79, 0, -3.88]]}, {"site": "O3", "mean": -2.25, "tensor": [[-2.65, -0.55, 0.2], [-0.57, -2.59, 0.37], [0.06, 0.29, -1.52]]}, {"site": "O4", "mean": -2.43, "tensor": [[-2.52, 0.67, -0.63], [0.6, -2.77, 0.55], [-0.52, 0.44, -2.02]]}]}, "structure": {"cell": {"a": 12.594, "b": 5.717, "c": 8.751, "beta": 105.9}, "sites": [["K", "4i", 0.1151, 0, 0.4794], ["Nd", "4i", 0.1296, 0, 0.9293], ["Nd", "4i", 0.4111, 0, 0.7958], ["Nb", "4i", 0.3415, 0, 0.298], ["O", "4g", 0, 0.2507, 0], ["O", "4i", 0.325, 0, 0.5], ["O", "8j", 0.0483, 0.2676, 0.7071], ["O", "8j", 0.2359, 0.2331, 0.168]], "relaxed_in": "r²SCAN", "starting_structure": "a calculated one from the Materials Project"}, "ground_state": {"method": "r²SCAN", "program": "our DFT code", "energy_above_hull_meV_per_atom": 0, "magnetic_order_without_4f_moments": "none"}, "run_times": {"this_property": ["Our DFT code, HSE06 single point (20 atoms, 15 k-points): 62 s on 16 vCPUs (AMD EPYC).", "Our DFT code, HSE06 DFPT permittivity and Born charges with their ground state (20 atoms, 15 k-points): 7.7 min on 16 vCPUs (AMD EPYC).", "Together these used 2.3 vCPU-hours."]}}